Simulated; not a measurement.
{"reaction": "Se(SH)2 → Se(SH) + SH", "what": "Loss of SH from bis(sulfanyl)selenium as a radical, in the gas", "ligands": {"SH": "sulfanyl"}, "about": "Each species is calculated as one uncharged molecule in vacuum, in its lowest form found, whatever its form in a real solid, liquid or vapour. Molecules are chosen to fill series, and some have never been made.", "series": ["Loss of SH from M(SH)2 as a radical, in the gas", "Loss of X from SeX2 as a radical, in the gas", "Loss of SH from Se(SH)Z as a radical, in the gas"], "method": {"program": "The DFT code, in Gaussian basis sets, with all electrons and scalar relativity (X2C).", "structures": "Shapes, conformers and spins were searched with the learned potential OrbMol-v2. The lowest few of each spin were then relaxed in PBE0-D3(BJ), which also gave the harmonic vibrations. That used x2c-TZVPPall on C and H, and the energies' basis on other atoms.", "energies": "Single points on those structures, each with a search for lower electronic states, in x2c-TZVPPall (quadruple zeta from K on) with added diffuse functions, and with no counterpoise correction. Open shells are unrestricted, and so is a singlet where that lowers it. Each species has the spin that is lowest in ωB97M-V, which is the main method. ωB97M(2) is a double hybrid.", "CCSD(T)": "On restricted Hartree–Fock orbitals, in x2c-TZVPPall, plus MP2's change on going to x2c-QZVPPall with added diffuse functions. Hf to Hg instead have cc-pwCVTZ-PP and cc-pwCVQZ-PP, with core potentials. The valence is correlated, with any shells just under it, and the rest is frozen. It isn't extrapolated to a complete basis.", "thermal_terms": "An ideal gas at 1 bar, of rigid rotors with PBE0-D3(BJ)'s unscaled harmonic vibrations. The entropy of modes under about 100 cm⁻¹ is damped by Grimme's formula. Only one conformer counts, so entropies and free energies of floppy molecules are rough. All the methods share these terms, and the spin–orbit shift.", "charges_and_bond_orders": "Intrinsic charges and spin populations come from the DFT code's own form of intrinsic atomic orbitals, and bond orders are Wiberg–Mayer indices in similar orbitals.", "spin_orbit_coupling": "Only degenerate radicals' first-order lowering is counted, from their PBE0 orbitals, or for a free atom from the DFT code's built-in PBE atom."}, "check_against_measurements": "This reaction counts as unchecked, as the check had too few cases like it. On 36 measured main-group bond enthalpies (nearly all to H, halogens or alkyls, and none of them to Ga or In), ωB97M-V is off by a mean of 10 kJ/mol (3.1%), and passes the marks that were set beforehand.", "check_of_the_search": "Of 139 random reactions that were searched again, with 2.5 times the effort and other random starts, 0 of 263 species and 2 of 32 saddles came out over 4 kJ/mol lower. The largest fall in a barrier was 41 kJ/mol (13%). The reaction enthalpies moved by a mean of 0.1 kJ/mol (0.04%). That leaves out 1 whose repeat hadn't ended.", "products_less_reactants": {"enthalpy_at_298_K_kJ_per_mol": {"ωB97M-V": 213.5, "PBE0-D3(BJ)": 218.1, "r²SCAN-D4": 211.2, "ωB97M(2)": 216.5, "CCSD(T)": 209.5}, "agreement": "The 5 values agree on its sign. They span 9 kJ/mol, or 4% of ωB97M-V's.", "its_parts_kJ_per_mol": {"ωB97M-V electronic energy": 223.1, "spin–orbit shift": -2.3, "PBE0-D3(BJ) zero-point energy": -11.7, "heating to 298 K": 4.4}, "PBE0-D3(BJ)_entropy_at_298_K_J_per_mol_K": 149, "ωB97M-V_Gibbs_energy_at_1_bar_kJ_per_mol": {"298 K": 169, "500 K": 139, "700 K": 110}, "D3(BJ)_dispersion's_part_of_PBE0's_value_kJ_per_mol": 7.0}, "the_broken_bond_in_PBE0-D3(BJ)": {"ligand": "SH", "distances_Å": {"Se–S": 2.189}, "bond_order": 1.01, "relaxed_force_constant_N_per_m": 213, "ligand's_intrinsic_charge_e": -0.05, "ligand's_Bader_charge_e": -0.12, "electronic_energy_to_part_the_unrelaxed_fragments_kJ_per_mol": 232, "their_relaxation_afterwards_kJ_per_mol": {"the rest": -4, "the ligand": 0}}, "ceilings_on_the_rate": {"method": "A rough ceiling, as no path was searched: the equilibrium constant, times the rate at which the two products would rejoin if every collision of hard spheres 5 Å across did so, and at most kT/h. A barrier to rejoining, a change of spin or the need to line up makes the real rate lower, perhaps by powers of ten. It's the forward rate alone, in the high-pressure limit, so a small molecule at a reactor's pressure can be far slower, and a surface far faster. The rates aren't checked against measurements, and an error of 10 kJ/mol changes one 8-fold at 300 °C. The methods share their entropies, whose error can be tenfold too, and isn't in the spread.", "200 °C": {"log10_of_the_rate_per_s": {"ωB97M-V": -5.9, "PBE0-D3(BJ)": -6.4, "r²SCAN-D4": -5.7, "ωB97M(2)": -6.2, "CCSD(T)": -5.5}, "spread_across_methods_in_powers_of_ten": 0.9, "in_ωB97M-V": {"set_by": "the products' parting", "ΔH_kJ_per_mol": 213, "log10_of_the_prefactor_of_exp(−ΔH/RT)_per_s": 17.6}}, "300 °C": {"log10_of_the_rate_per_s": {"ωB97M-V": -1.8, "PBE0-D3(BJ)": -2.3, "r²SCAN-D4": -1.6, "ωB97M(2)": -2.1, "CCSD(T)": -1.5}, "spread_across_methods_in_powers_of_ten": 0.8, "in_ωB97M-V": {"set_by": "the products' parting", "ΔH_kJ_per_mol": 212, "log10_of_the_prefactor_of_exp(−ΔH/RT)_per_s": 17.5}}, "400 °C": {"log10_of_the_rate_per_s": {"ωB97M-V": 1.0, "PBE0-D3(BJ)": 0.6, "r²SCAN-D4": 1.2, "ωB97M(2)": 0.8, "CCSD(T)": 1.3}, "spread_across_methods_in_powers_of_ten": 0.7, "in_ωB97M-V": {"set_by": "the products' parting", "ΔH_kJ_per_mol": 212, "log10_of_the_prefactor_of_exp(−ΔH/RT)_per_s": 17.4}}}, "species": [{"species": "Se(SH)2", "name": "bis(sulfanyl)selenium", "formula": "H2S2Se", "spin": "singlet", "starts_relaxed": {"by the learned potential": 32, "by DFT, until clearly higher": 4}, "in_PBE0-D3(BJ)": {"bonds_to_the_centre": [{"ligand": "SH", "count": 2, "distances_Å": {"Se–S": 2.189}, "bond_order": 1.01, "relaxed_force_constant_N_per_m": 213, "ligand's_intrinsic_charge_e": -0.05}], "angles_degrees": {"S–Se–S": [106]}, "centre's_charge_e": {"intrinsic": 0.11, "Bader": 0.25}, "dipole_moment_D": 0.04, "highest_filled_level_eV": -7.25, "orbital_gap_eV": 5.51, "zero_point_energy_kJ_per_mol": 51.5, "entropy_at_298_K_J_per_mol_K": 313, "strongest_harmonic_infrared_bands_[cm⁻¹,km/mol]": [[314, 17], [326, 12], [385, 25], [815, 6]], "atoms_Å": "Se 0.000 0.000 0.000; S 0.114 1.409 1.671; H -0.722 0.765 2.505; S 1.524 -1.518 0.402; H 2.560 -0.889 -0.180"}}, {"species": "Se(SH)", "name": "(sulfanyl)selenium", "formula": "HSSe", "spin": "doublet", "⟨S²⟩_in_ωB97M-V": 0.754, "starts_relaxed": {"by the learned potential": 8, "by DFT, until clearly higher": 3}, "in_PBE0-D3(BJ)": {"bonds_to_the_centre": [{"ligand": "SH", "count": 1, "distances_Å": {"Se–S": 2.116}, "bond_order": 1.39, "relaxed_force_constant_N_per_m": 293, "ligand's_intrinsic_charge_e": 0.1}], "centre's_charge_e": {"intrinsic": -0.1, "Bader": 0.05}, "centre's_intrinsic_spin_population": 0.76, "dipole_moment_D": 1.12, "highest_filled_level_eV": -6.82, "orbital_gap_eV": 3.06, "zero_point_energy_kJ_per_mol": 23.6, "entropy_at_298_K_J_per_mol_K": 267, "strongest_harmonic_infrared_bands_[cm⁻¹,km/mol]": [[466, 2], [852, 2], [2632, 1]], "atoms_Å": "Se 0.000 0.000 0.000; S -0.284 0.111 2.093; H -0.439 -1.197 2.390"}}, {"species": "SH", "name": "sulfanyl radical", "formula": "HS", "smiles": "[SH]", "spin": "doublet", "⟨S²⟩_in_ωB97M-V": 0.753}], "run_times": ["search over shapes, conformers and spins, with the learned potential OrbMol-v2, 3 runs (2 to 5 atoms): 10 to 25 s each on 4 vCPUs (AMD EPYC).", "PBE0-D3(BJ) relaxations and vibrations, in the DFT code, 3 runs (2 to 5 atoms): 5 to 135 s each on 4 vCPUs (AMD EPYC).", "single points in four functionals, with PBE0's charges and bond orders, in the DFT code, 3 runs (2 to 5 atoms): 8 to 40 s each on 4 vCPUs (AMD EPYC).", "CCSD(T) in a triple-zeta basis, and MP2 in a quadruple-zeta one, in the DFT code (5 atoms): 15 s on 8 vCPUs (AMD EPYC).", "CCSD(T) in a triple-zeta basis, and MP2 in a quadruple-zeta one, in the DFT code, 2 runs (2 to 3 atoms): 4 to 19 s each on 4 vCPUs (AMD EPYC).", "PBE0-D3(BJ) single points of the two unrelaxed fragments, in the DFT code (3 atoms): 6 s on 4 vCPUs (AMD EPYC)."]}